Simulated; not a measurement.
{"formula": "MnPa2Se6", "space_group": "P2_1/c", "property": "relaxed structure and formation energy", "method": {"name": "r²SCAN", "program": "dft", "known_error": "On compounds of Pa to Cm in our tests, with or without rVV10, it missed over 50 measured formation enthalpies by 0.07 to 0.08 eV per atom and 147 volumes by 2.2% on average. Its competing phases and elements may have used any of our builds. Put on one zero, their energies agreed within 0.13 meV per atom in nine of ten, but about one magnetic run in fifty ended in another state."}, "notes": ["A learned potential took the relaxation's first steps, and DFT finished it. No distortion of lower symmetry was looked for, except any that an order of spins or orbitals brings, so the crystal may be unstable against one.", "The values with spin–orbit coupling rest on a further run, with no atom moved and the spins started along c. All the others leave it out. With Pa to Cm we haven't tested the coupling's effect on the formation energy against measurement, and it can differ much between functionals and between programs.", "The hull is built from a list of measured and predicted phases of these elements, in the same method. Most of those were relaxed by a learned potential and then loosely by DFT, which in a few left the potential's cell as it was.", "In our tests the cohesive energies of 22 transition metals missed by 0.4 eV per atom on average, and a compound carries its elements' errors in proportion.", "In our tests the cohesive energies of Th to Cm missed by up to 1 eV per atom.", "A label such as Se1 counts that element's sites, in the structure's order.", "Our list of phases has no other structure of this formula, so none was compared.", "Few compounds of Pa have been made, so a missing competing phase is likelier than usual.", "A partly filled 5f shell has several states in r²SCAN, and a calculation can end in one that is up to 0.1 eV per atom above the lowest, with another gap and another ranking of the magnetic orders.", "The moments on protactinium are the spins alone, without the orbital moment, which opposes the spin and is usually as large or larger. The real moments on protactinium, and their order, may be quite different, or they may vanish.", "Protactinium has no stable isotope, so this crystal is radioactive.", "With spin–orbit coupling a gap in r²SCAN is usually too narrow, so it needn't be nearer the real one than the gap without.", "r²SCAN can choose the wrong magnetic order, or give one to a crystal that really has none."], "values": {"formation_energy_eV_per_atom": -1.367, "energy_above_hull_meV_per_atom": 7, "cohesive_energy_eV_per_atom": 4.83, "band_gap_eV": 0.12, "gap_is_direct": false, "least_direct_gap_eV": 0.17, "density_g_per_cm3": 7.64, "volume_Å3_per_atom": 23.91, "magnetic_order": "ferromagnetic", "kind_of_order_is_decided_in_this_method": true, "net_moment_μB_per_formula_unit": 5.0, "formation_energy_with_spin_orbit_eV_per_atom": -1.379, "band_gap_with_spin_orbit_eV": 0.0, "dimensions_of_bonding": 3, "is_polar": false, "nearest_neighbours_Å": {"Mn–Se": 2.58, "Pa–Se": 2.73}, "neighbours": {"Mn": "6 Se (4 at 2.58 and 2 at 2.66 Å) [MnSe₆ octahedron, angles 87 to 93°]", "Pa": "8 Se at 2.73 to 3.28 Å [1 more Se at 4.08 Å]", "Se1": "1 Mn at 2.66 Å and 3 Pa (2 at 2.88 and 1 at 3.28 Å)", "Se2": "1 Mn at 2.58 Å and 3 Pa (1 at 2.86, 1 at 2.90 and 1 at 3.18 Å)", "Se3": "1 Mn at 2.58 Å and 2 Pa at 2.73 and 2.83 Å"}, "shortest_distances_of_other_pairs_Å": {"Mn–Pa": 3.59}, "lowest_mixture_of_other_formulas": [{"formula": "Pa2Se5", "space_group": "C2/c", "share_of_atoms": 0.778, "formation_energy_eV_per_atom": -1.499, "structure_is_from": "Alexandria"}, {"formula": "MnSe", "space_group": "F-43m", "share_of_atoms": 0.222, "formation_energy_eV_per_atom": -0.94, "structure_is_from": "the Materials Project"}], "energy_above_that_mixture_meV_per_atom": 7}, "structure": {"cell": {"a": 6.429, "b": 7.25, "c": 11.313, "beta": 125.27}, "sites": [["Mn", "2a", 0, 0, 0], ["Pa", "4e", 0.2008, 0.1274, 0.7533], ["Se", "4e", 0.0994, 0.1731, 0.4355], ["Se", "4e", 0.2744, 0.6744, 0.4368], ["Se", "4e", 0.4128, 0.0445, 0.2554]], "relaxed_in": "r²SCAN", "before_relaxation": {"source": "a calculated one from the Alexandria database", "space_group": "P2_1/c", "cell": {"a": 6.352, "b": 7.348, "c": 10.963, "beta": 124.73}, "sites": [["Mn", "2a", 0, 0, 0], ["Pa", "4e", 0.1918, 0.1327, 0.7452], ["Se", "4e", 0.1001, 0.1769, 0.4411], ["Se", "4e", 0.2801, 0.669, 0.4417], ["Se", "4e", 0.4012, 0.0322, 0.2561]]}}, "notes_on_the_results": {"notes": ["Through its 6 Se, Mn shares faces with 2 Pa, edges with 4 Pa, and corners with 2 Pa. Through its 8 Se, Pa shares a face with 1 Mn, edges with 2 Mn and 4 Pa, and corners with 1 Mn and 6 Pa.", "The formation energy is relative to antiferromagnetic δ-Mn (lower in r²SCAN than its usual form), tetragonal Pa and trigonal Se.", "The MnSe in the mixture lies 40 meV per atom below its usual form, which is in space group Fm-3m (COD 1541251).", "The relaxed crystal is itself among the listed phases, one from OQMD.", "The band gap is indirect, from a point near k = (0.11, 0, −0.07) to a point near k = (0.09, 0, 0.39). At their nearest, the two edges' k-points lie 0.30 Å⁻¹ apart. Both edges of the gap belong to the majority spin. The least direct gap within one spin lies at Γ. r²SCAN puts the filled 5f levels of protactinium too high and the empty ones too low, so the real gap may be much wider than r²SCAN's. Here k is in the reciprocal axes of the conventional cell.", "With spin–orbit coupling any gap is at most 0.02 eV."]}, "run_times": {"relaxation_and_ground_state": ["The learned potential PET-OMat, first guess at the structure, which DFT may not use (18 atoms): 15 s on 4 vCPUs (Intel Xeon).", "r²SCAN single point, 2 runs (18 atoms, spin-polarised): 39 s (32 k-points, light settings) and 42 s (24 k-points) on 4 vCPUs (Intel Xeon).", "r²SCAN single point, 16 runs (spin-polarised): from 7 s (18 atoms, 36 k-points, light settings) to 3.3 min (72 atoms, 30 k-points) on 16 vCPUs, summing to 12 min.", "r²SCAN relaxation (18 atoms, 96 k-points, spin-polarised, 8 steps): 1.9 min on 16 vCPUs (Intel Xeon).", "r²SCAN single point with band energies, 4 runs (18 atoms, spin-polarised): from 10 s (36 k-points, bands at 19 k-points) to 1.7 min (120 k-points, bands at 126 k-points) on 16 vCPUs, summing to 3.2 min.", "r²SCAN+SOC single point with band energies (18 atoms, 36 k-points, bands at 19 k-points): 89 s on 16 vCPUs (Intel Xeon).", "Together these used 5.1 vCPU-hours."]}}